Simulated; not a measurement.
{"formula": "Cu3NbS4", "space_group": "P-43m", "property": "lattice thermal conductivity", "of": {"temperature_K": 600}, "method": {"name": "the phonons' Boltzmann equation with three-phonon, four-phonon and isotope scattering, and wave-like tunnelling between branches, on forces from r²SCAN", "program": "The DFT code, phono3py 4.13 and FourPhonon 1.3, with our own scripts for the force constants", "known_error": "In our test of r²SCAN near 300 K on 7 crystals with such strongly damped phonons, it was typically a factor of 1.4 from the measured value, and mostly too low."}, "notes": ["The conductivity is a mean over directions, for the perfect lattice as it is at 0 K, whether or not that survives to this temperature.", "The force constants were fitted to the forces in 78 randomly displaced supercells, with Born charges found by perturbation theory with r²SCAN.", "The strongest bonds set the cubic forces' share, which says little of a loosely held atom.", "The carriers' medians are weighted by the heat that each mode carries, and that of the free path needn't be the product of the other two. These medians follow whichever modes still carry the heat, so more scattering can raise them.", "Branches are counted from the lowest at each wavevector.", "The phonons' mesh has 1,331 wavevectors, and a listed mode's share of the heat is that of all its equivalent wavevectors together. The modes nearest Γ also stand for the longer waves that the mesh misses, so their shares, and those of the lowest frequencies, depend on the mesh. The four-phonon rates are sampled at random, so the lifetime and share of a mode that is scattered mostly that way can be far off.", "Tunnelling between branches is in the conductivity, and is left out of the shares of the heat and of the medians.", "The grains' walls are taken to scatter every phonon.", "Wavevectors q are in the reciprocal axes of the conventional cell.", "The remaining notes are on the crystal's structure and ground state.", "r²SCAN puts Cu's and Ag's filled d levels too high, so such a compound's gap is typically 0.6 to 1.1 eV too narrow, and can close."], "caution": "Some of these results are doubtful; see the notes after them.", "structure": {"cell": {"a": 5.485}, "sites": [["Cu", "3c", 0, 0.5, 0.5], ["Nb", "1b", 0.5, 0.5, 0.5], ["S", "4e", 0.2568, 0.2568, 0.2568]], "relaxed_in": "r²SCAN", "starting_structure": "a measured one from the Crystallography Open Database"}, "values": {"conductivity_W_per_m_K": 2.0, "isotopically_pure_conductivity_W_per_m_K": 2.0, "conductivity_in_100_nm_grains_W_per_m_K": 1.4, "frequency_below_which_heat_is_carried_in_100_nm_grains_cm-1": {"50%": 52, "90%": 94}, "percent_of_heat_by_the_lowest_three_branches_in_100_nm_grains": 85, "lattice_thermal_diffusivity_mm2_per_s": 1.0, "isochoric_heat_capacity_MJ_per_m3_K": 1.95, "heat_carriers": {"median_free_path_nm": 24, "median_speed_km_per_s": 2.2, "median_lifetime_ps": 8.1, "percent_of_heat_capacity_that_carries_half_the_heat": 0.69}, "frequency_below_which_heat_is_carried_cm-1": {"50%": 41, "90%": 79}, "percent_of_heat_by_frequency_cm-1": {"0 to 20": 15, "20 to 40": 34, "40 to 60": 30, "60 to 80": 11, "80 to 100": 3, "100 to 120": 0, "120 to 140": 1, "140 to 160": 2, "over 160": 3}, "percent_of_heat_by_branch": {"1": 30, "2": 32, "3": 27, "4": 3, "5": 1, "6": 1, "7 to 24": 7}, "modes_that_carry_the_most_heat": [{"branch": 3, "at": "q = (1/11, 0, 0)", "equivalent_wavevectors": 6, "frequency_cm-1": 27, "speed_km_per_s": 4.7, "lifetime_ps": 28, "percent_of_heat": 7.2}, {"branch": 1, "at": "q = (1/11, 0, 0)", "equivalent_wavevectors": 6, "frequency_cm-1": 12, "speed_km_per_s": 2.2, "lifetime_ps": 110, "percent_of_heat": 6.0}, {"branch": 2, "at": "q = (1/11, 0, 0)", "equivalent_wavevectors": 6, "frequency_cm-1": 12, "speed_km_per_s": 2.2, "lifetime_ps": 110, "percent_of_heat": 6.0}, {"branch": 3, "at": "q = (1/11, 1/11, 0)", "equivalent_wavevectors": 12, "frequency_cm-1": 33, "speed_km_per_s": 4.0, "lifetime_ps": 16, "percent_of_heat": 5.0}, {"branch": 2, "at": "q = (1/11, 1/11, 0)", "equivalent_wavevectors": 12, "frequency_cm-1": 25, "speed_km_per_s": 3.0, "lifetime_ps": 27, "percent_of_heat": 4.8}, {"branch": 2, "at": "q = (2/11, 1/11, 0)", "equivalent_wavevectors": 24, "frequency_cm-1": 33, "speed_km_per_s": 3.0, "lifetime_ps": 12, "percent_of_heat": 3.4}, {"branch": 3, "at": "q = (2/11, 1/11, 0)", "equivalent_wavevectors": 24, "frequency_cm-1": 53, "speed_km_per_s": 3.7, "lifetime_ps": 7.1, "percent_of_heat": 3.0}, {"branch": 1, "at": "q = (1/11, 1/11, 0)", "equivalent_wavevectors": 12, "frequency_cm-1": 17, "speed_km_per_s": 2.2, "lifetime_ps": 29, "percent_of_heat": 2.8}], "heat_capacity_weighted_anharmonic_linewidth_percent_of_frequency": 5.8, "that_linewidth_without_four_phonon_scattering_percent": 3.8, "cubic_forces_at_classical_thermal_displacements_percent_of_harmonic": 25, "four_phonon_percent_of_heat_carrying_phonons_scattering": 17, "tunnelling_percent_of_conductivity": 7}, "ground_state": {"method": "r²SCAN", "program": "dft", "energy_above_hull_meV_per_atom": 0, "magnetic_order": "none"}, "notes_on_the_results": {"notes": ["The conductivity would be 21% higher without four-phonon scattering, and 1% lower in the relaxation-time approximation.", "Our own correction for the longest sound waves, which phono3py's mesh samples poorly, gives 13% of the conductivity.", "Tunnelling isn't calculated again for the mean values without four-phonon scattering, with one isotope of each element and in grains, but is held at 0.15 W/(m K).", "By the fitted force constants, the lowest optical mode at Γ is 87 cm⁻¹, with 91% of its kinetic energy on Cu; and the lowest mode of the waves that double the cell, at M, is 44 cm⁻¹, with 74% of its kinetic energy on Cu and 26% on S.", "At 600 K its phonons are strongly damped. Heat then also shifts their frequencies, which is left out, and can change the value by a third or more.", "A separate calculation of its harmonic spectrum, by frozen waves, found no imaginary mode at its own wavevectors."]}, "run_times": {"this_property": ["Drawing of randomly displaced supercells: 1 s on 4 vCPUs (Intel Xeon).", "r²SCAN single point, 48 runs: from 9 s (40 atoms, 9 k-points) to 26 s (40 atoms, 12 k-points) on 16 vCPUs, summing to 10 min.", "r²SCAN single point, 34 runs: from 11 s (24 atoms, 9 k-points) to 44 s (32 atoms, 12 k-points) on 4 vCPUs (AMD EPYC), summing to 14 min.", "r²SCAN DFPT permittivity and Born charges with their ground state (8 atoms, 5×5×5 k-mesh, further k-points of its own for the field's response): 14 s on 4 vCPUs (AMD EPYC).", "phono3py and FourPhonon, phonon Boltzmann transport with three-phonon scattering and randomly sampled four-phonon processes, after a fit of force constants to given forces (8 atoms, 1,331 three-phonon q-points): 85 s on 16 vCPUs (AMD EPYC).", "Together these used 4.1 vCPU-hours."]}}